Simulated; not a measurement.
{"formula": "Rh2Sn3S3", "space_group": "R-3", "property": "Bader charges", "method": {"name": "r²SCAN, with Bader's analysis of the density", "program": "our DFT code", "known_error": "In our tests on over 100 crystals, our DFT code's and VASP's mean charges of an element differed by 0.01 e in the median, and by about 0.3 e at most, in perchlorates, where our DFT code's match a calculation with all the electrons."}, "notes": ["A Bader charge is not an oxidation state: in a salt it's usually smaller, and in an alloy it also counts how the atoms share the space.", "Our own script averages the atoms' charges, and gives any maximum of the density on a bond between two like atoms of a non-metal or metalloid to those atoms.", "The values leave out spin–orbit coupling."], "structure": {"cell": {"a": 12.364, "c": 15.125}, "sites": [["Rh", "6c", 0, 0, 0.2427], ["Rh", "18f", -0.0005, 0.4973, 0.2414], ["Sn", "18f", 0.0157, 0.1774, 0.3394], ["Sn", "18f", 0.0579, 0.6011, 0.6027], ["S", "18f", 0.0191, 0.1824, 0.8337], ["S", "18f", 0.0509, 0.5998, 0.0995]], "relaxed_in": "r²SCAN", "starting_structure": "a calculated one from the Alexandria database"}, "values": {"mean_charges_e": {"Rh": -0.24, "Sn": 0.95, "S": -0.79}, "mean_basin_volumes_Å3": {"Rh": 18.4, "Sn": 20.7, "S": 22.2}}, "ground_state": {"method": "r²SCAN", "program": "our DFT code", "energy_above_hull_meV_per_atom": 0, "magnetic_order": "none"}, "notes_on_the_results": {"notes": ["The remaining notes are on the crystal's structure and ground state.", "At its size, the gap in r²SCAN is typically 20 to 40% too narrow, by our tests, and can be under half the real one."]}, "run_times": {"this_property": ["Our DFT code, r²SCAN single point with Bader charges (32 atoms, 54 k-points): 25 s on 16 vCPUs (AMD EPYC)."]}}